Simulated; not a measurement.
{"what": "Modifying a surface, as before an etch: added F, on bare CoSi₂(111), ending in a Si–Co–Si trilayer", "coverage": "14 F atoms in the cell, which is 12.8 per nm², or 14/9 for each (1×1) cell of the unreconstructed face", "series": "The coverage changes, through 1, 4, 9, 14, 18 and 27 in the cell.", "method": "Plane-wave PAW DFT in our DFT code, with a smooth cutoff centred on 570 eV, a shifted 3×3 mesh, a dipole correction, and Gaussian smearing of 0.2 eV, extrapolated to zero. Slabs and gases were relaxed in r²SCAN+rVV10. RPBE and rev-vdW-DF2 are single points on the r²SCAN+rVV10 structures and lattice, and of those only rev-vdW-DF2 has dispersion. The cell keeps the untreated lattice, so a modified layer can be strained. Energies have no zero-point, thermal or spin–orbit terms, and none is a barrier. Each slab's energy had a search for lower electronic states, spin-polarised ones included. Each gas is the lowest of a few shapes, in each functional's own lowest spin, which needn't be the measured ground state.", "starting_surface": "Co₂₇Si₅₄, over 109.8 Å². The slab was cut from the bulk crystal, with 3 Si–Co–Si trilayers. The lowest is held at the bulk's places.", "search": "Basin hopping with short anneals, on the learned potentials PET-MAD-XS and PET-MAD-S (1.6), which have no spin, tried 11,994 structures, with the added atoms on the surface, in its bonds and beneath it. From the lowest, 200 more were tried on another learned potential. In at least one round the lowest there didn't count, as part of its layer had come off or stood too high. The lowest structures at a neighbouring coverage (after a further search) and with other added elements were also tried here, first on a learned potential. The surface's own atoms could move, but none was added or lost. A structure didn't count if a molecule had come off, if two like added atoms had bonded, if one lay among the held atoms, or if it stood over 6 Å above the starting top. DFT calculated 20 of them and relaxed 4, with PET-MAD-S choosing the optimiser's steps. DFT ranked them without spin, apart from the few that had a search for lower states, and then tried 19 of the others again with spin. The lowest in this cell needn't be the real surface's form, nor one that it can reach.", "known_errors": "This surface's values haven't been checked against measurements. On elemental metals, r²SCAN+rVV10 overbound 14 measured adatoms by a mean 12% of their bonds (0.41 eV), and RPBE erred by 5%. Against nine measured enthalpies of reactions among main-group gases, the bare electronic energies were off by a mean 2% (0.16 eV) in r²SCAN+rVV10, 8% in RPBE, 5% in rev-vdW-DF2 and 2% in HSE06. Against four of tungsten's fluorides, which also lack spin–orbit coupling, r²SCAN+rVV10 overbound by a mean 7% (0.9 eV). Removal energies haven't been checked against measurements, and aren't etch rates. They can jump by several eV between coverages, with how well the hole heals. Of about 1,600 whose remaining atoms another calculation also reached, a fifth were over 10% lower with the rest in its lowest known form. RPBE's removal energies can be far below the others'. In one test each on Si, TiN and HfO₂, relaxing the slabs in RPBE at its own volume raised them by 1, 5 and 19% (up to 0.65 eV), which closed under a fifth of that difference. A second search, twice as hard and from another seed, ended over 0.05 eV a cell above or below the first in 3 of 78 plain overlayers, and in 33 of 76 rebuilt layers. Those 33 differed by a median 3% of the mean reaction energy (0.04 eV), and four by over 10%. On the same structures and one k-point, VASP differed from our DFT code by a mean 0.7% in both 173 reaction energies (0.01 eV) and 100 removal energies (0.03 eV). Lower structures can still have been missed. A rebuilt layer's shift of levels depends on the structure that its search ended in, which all the methods share. In 76 such layers a second search moved it by a mean 22% (0.24 eV) in r²SCAN+rVV10, and by up to 2 eV, with a change of sign. It moved 78 plain overlayers' shifts by a mean 4%, and seven of those by 0.05 to 0.5 eV. ", "lowest_structure_in_r²SCAN+rVV10": "Back bonds broken in the cell: 12. Added atoms that lie beneath a neighbour: 0. Atoms other than H, N, O, S and halogens that lie over 1.2 Å from the starting places that they best match: 3 Co (up to 2.7 Å) and 3 Si (up to 1.7 Å). New bonds among the surface's own atoms: 12 Co–Si.", "reaction_energies_eV (negative is downhill)": [{"reaction": "1/2 F₂(g) → F(surface)", "mean_from_the_starting_surface": {"r²SCAN+rVV10": -4.29, "RPBE": -3.73, "rev-vdW-DF2": -4.01}, "methods_on_its_sign": "they agree", "mean_from_9_to_14_in_the_cell": {"r²SCAN+rVV10": -3.99, "RPBE": -3.53, "rev-vdW-DF2": -3.83}}, {"reaction": "F(g) → F(surface)", "mean_from_the_starting_surface": {"r²SCAN+rVV10": -5.15, "RPBE": -4.71, "rev-vdW-DF2": -5.19}, "methods_on_its_sign": "they agree"}, {"reaction": "HF(g) → F(surface) + 1/2 H₂(g)", "mean_from_the_starting_surface": {"r²SCAN+rVV10": -1.47, "RPBE": -1.03, "rev-vdW-DF2": -1.3}, "methods_on_its_sign": "they agree"}], "taking_off_an_atom": {"about": "The energy to take one atom of the surface into the gas, alone or with ligands from within 5 Å. PET-MAD-S ranked up to 12 unlike atoms that have enough within that reach, mostly with only their own and the nearest others, and DFT relaxed what the easiest of those left behind. That had no further search, so each value is an upper bound on its reaction's energy in this cell. A lone atom was taken from a modified site. Bonds and moves are net changes, since a like atom can drop into the hole. Only these products were tried.", "from_this_surface": [{"leaves_as": "CoF₃(g)", "its_unpaired_electrons_in_r²SCAN+rVV10": 4, "energy_eV": {"r²SCAN+rVV10": 7.3, "RPBE": 5.62, "rev-vdW-DF2": 7.41}, "methods_on_the_sign": "they agree", "bonds_cut": {"Co–Si": 7, "Si–F": 3}, "net_bonds_gained_by_the_rest": {"Si–Si": 2}, "its_ligands": "It had none of its 3 ligands, and took 3 from other atoms.", "atoms_tried": 4, "largest_move_of_the_rest_Å": 2.25}, {"leaves_as": "SiF₄(g)", "its_unpaired_electrons_in_r²SCAN+rVV10": 0, "energy_eV": {"r²SCAN+rVV10": 0.7, "RPBE": -0.61, "rev-vdW-DF2": 0.5}, "methods_on_the_sign": "they disagree, though the two with dispersion agree", "bonds_cut": {"Co–Si": 1, "Si–F": 1}, "its_ligands": "It had 3 of its 4 ligands, and took 1 from other atoms.", "atoms_tried": 11, "largest_move_of_the_rest_Å": 0.7}], "from_the_starting_surface": [{"leaves_as": "Co(g)", "its_unpaired_electrons_in_r²SCAN+rVV10": 3, "energy_eV": {"r²SCAN+rVV10": 6.18, "RPBE": 5.77, "rev-vdW-DF2": 6.63}, "methods_on_the_sign": "they agree", "bonds_cut": {"Co–Si": 7}, "atoms_tried": 1, "largest_move_of_the_rest_Å": 0.15}]}, "the_modified_layer": {"about": "All in r²SCAN+rVV10, as means over each group. For the surface's own atoms, two numbers are the values before and after the modification. Bonds are judged by distance. A back bond joins two of the starting surface's atoms, other than H and terminal groups, and counts as broken once it's 25% longer or another atom has gone into it. ICOHP (more negative for a stronger covalent bond, and not a bond energy) and the bond order ICOBI come from our DFT code's own, still provisional projection, and compare only between bonds of the same elements. Bader's charges are left out where their basins are in doubt. Löwdin's depend on the projection, and show only trends.", "added_atoms": [{"atoms": "13 F, bonded to 1 Si", "height_over_those_Å": 1.05, "Bader_charge_e": -0.86, "Löwdin_charge_e": -0.45, "F–Si": {"length_Å": 1.591, "ICOHP_eV": -8.4, "ICOBI": 0.66}}, {"atoms": "1 F, bonded to 2 Si", "height_over_those_Å": 0.66, "Bader_charge_e": -0.91, "Löwdin_charge_e": -0.4, "F–Si": {"length_Å": 1.789, "ICOHP_eV": -5.32, "ICOBI": 0.4}}], "lowest_and_highest_added_atom_over_the_starting_top_Å": [1.35, 2.65], "mean_distance_to_the_nearest_like_added_atom_Å": {"F": 2.67}, "the_surface's_atoms": [{"atoms": "6 Si, bonded to 1 F of the added atoms", "rise_Å": -0.1, "Bader_charge_e": [0.41, 1.14], "change_of_Löwdin_charge_e": 0.7, "back_bonds_an_atom": {"before": 3.0, "kept": 2.5, "broken": 0.5, "new": {"Si": 1.7}}, "kept_back_bonds": {"to": "Co", "length_Å": [2.264, 2.325], "ICOHP_eV": [-2.43, -2.09], "ICOBI": [0.438, 0.345]}}, {"atoms": "3 Si, bonded to 3 F of the added atoms", "rise_Å": 1.3, "Bader_charge_e": [0.41, 2.38], "change_of_Löwdin_charge_e": 1.45, "back_bonds_an_atom": {"before": 3.0, "kept": 1.0, "broken": 2.0}, "kept_back_bonds": {"to": "Co", "length_Å": [2.266, 2.227], "ICOHP_eV": [-2.42, -3.43], "ICOBI": [0.437, 0.554]}}], "broken_back_bonds_in_the_cell": 12}, "levels_eV": {"work_function_before_and_after": {"r²SCAN+rVV10": [5.33, 6.79], "RPBE": [5.05, 6.51], "rev-vdW-DF2": [5.3, 6.8]}, "its_change": {"r²SCAN+rVV10": 1.46, "RPBE": 1.46, "rev-vdW-DF2": 1.5}}, "other_structures": {"others_that_r²SCAN+rVV10_relaxed_to_within_0.01_to_0.2_eV_a_cell": 1}, "structure": {"about": "Relaxed in r²SCAN+rVV10, in Cartesian Å, and without its 36 deepest atoms.", "cell": [[11.259, 0.0, 0.0], [-5.629, 9.75, 0.0], [0.0, 0.0, 27.0]], "added": ["F 5.17 3.87 12.24", "F -1.41 3.87 12.24", "F 1.88 3.61 12.21", "F 7.51 4.30 11.58", "F 7.51 1.66 11.13", "F 0.00 1.71 11.13", "F 3.76 1.71 11.13", "F 0.63 5.42 10.97", "F 3.12 5.41 10.97", "F 0.01 8.49 10.97", "F 3.75 8.49 10.97", "F -3.75 8.49 10.97", "F 5.81 5.95 10.94", "F -2.05 5.95 10.94"], "others": ["Si 5.85 4.35 10.91", "Si -2.09 4.35 10.91", "Si 1.88 4.40 10.85", "Si 0.01 2.13 9.59", "Si 3.75 2.13 9.59", "Si 7.51 2.08 9.58", "Si -3.75 8.64 9.39", "Si 0.01 8.63 9.38", "Si 3.75 8.63 9.38", "Co 5.66 3.35 8.94", "Co -1.90 3.36 8.94", "Co 1.88 3.33 8.88", "Co 5.63 9.71 8.64", "Co -1.87 9.71 8.64", "Co 1.88 9.70 8.61", "Si 1.88 7.44 8.34", "Si -1.88 7.46 8.32", "Si 5.63 7.46 8.32", "Si -0.01 4.35 8.24", "Si 3.77 4.35 8.24", "Si 9.39 1.16 8.19", "Si 5.63 1.16 8.19", "Si 7.51 4.34 8.19", "Si 1.88 1.15 8.18", "Co 1.88 5.42 7.36", "Co -1.87 5.43 7.34", "Co 5.63 5.43 7.34", "Si 5.63 3.17 6.61", "Si 9.39 3.17 6.61", "Si 1.88 3.16 6.57", "Si -3.75 6.54 6.56", "Si 0.01 6.54 6.56", "Si 3.75 6.54 6.56", "Si 0.00 0.02 6.45", "Si 3.75 0.02 6.45", "Si 7.51 0.03 6.43", "Co 1.88 7.57 5.96", "Co -1.87 7.56 5.94", "Co 5.63 7.56 5.94", "Co 0.00 4.37 5.88", "Co 3.76 4.37 5.88", "Co 7.51 4.37 5.88", "Co 9.39 1.08 5.82", "Co 5.63 1.08 5.82", "Co 1.88 1.07 5.80"]}, "run_times": ["r²SCAN+rVV10 relaxation of the starting surface in our DFT code, with other functionals' single points (81 atoms): 1,165 s on 16 vCPUs (AMD EPYC).", "r²SCAN+rVV10 relaxations of a gas in our DFT code, with other functionals' single points, 7 runs (1 to 5 atoms): 29 to 3,435 s each on 8 vCPUs (AMD EPYC, Intel Xeon).", "relaxations with the treatment undone, on the learned potential PET-MAD-S (1.6): 20 s on 32 vCPUs (Intel Xeon 6975P-C).", "r²SCAN+rVV10 relaxations of the surfaces that products leave behind, in our DFT code, with other functionals' single points, 2 runs (80 to 90 atoms): 651 to 4,512 s each on 32 vCPUs (Intel Xeon).", "basin hopping on the learned potentials PET-MAD-XS and PET-MAD-S (1.6), 3 runs (95 atoms): 2,228 to 4,181 s each on 16 vCPUs (AMD EPYC, Intel Xeon).", "random changes to structures, with no calculation: 6 s on 4 vCPUs (Intel Xeon).", "relaxations with a learned potential, and not DFT, 4 runs (95 atoms): 1 to 46 s each on one shared H100.", "r²SCAN+rVV10 relaxations of a coverage's candidates in our DFT code, with other functionals' single points, 2 runs (95 atoms): 1,680 to 2,617 s each on 32 vCPUs (AMD EPYC)."]}